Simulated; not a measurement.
{"formula": "KAgPuBr6", "space_group": "P-31c", "property": "relaxed structure and formation energy", "method": {"name": "r²SCAN+U (U = 1 eV on Pu)", "program": "dft", "known_error": "On 18 oxides and halides of Np and Pu in our tests, each left out of the fit of its elements' energies, it missed measured formation enthalpies by 0.04 eV per atom on average, but, partly against estimated enthalpies, it put some halides 0.05 to 0.27 too low."}, "notes": ["A learned potential took the relaxation's first steps, and DFT finished it. No distortion of lower symmetry was looked for, except any that an order of spins or orbitals brings, so the crystal may be unstable against one.", "The values with spin–orbit coupling rest on a further run, with no atom moved and the spins started along c. All the others leave it out.", "The hull is built from a list of measured and predicted phases of these elements, in the same method. Most of those were relaxed by a learned potential and then loosely by DFT, which in a few left the potential's cell as it was.", "The energies of the metals with a U, and of O₂, F₂ and Cl₂, each have a shift that is fitted to measured formation enthalpies.", "The density takes Pu's mass number as 244.", "The formation energy is relative to bcc K, fcc Ag, Pu's fitted energy and solid Br₂.", "Our list of phases has no other structure of this formula, so none was compared.", "The moments on plutonium are the spins alone, without the orbital moment, which opposes the spin and is usually as large or larger. The real moments on plutonium, and their order, may be quite different, or they may vanish. With five 5f electrons plutonium's real moment is about 1 μB at most, and with six it is zero, so a larger spin here doesn't mean a larger real moment.", "Plutonium has no stable isotope, so this crystal is radioactive.", "Its two gaps alone don't show whether spin–orbit coupling has inverted the bands.", "The formation energy isn't corrected for spin–orbit coupling.", "In our tests on NpO₂ and PuO₂, the gap in r²SCAN+U was 0.9 to 1.4 eV too narrow (against the measured gaps in McCleskey et al., J. Appl. Phys. 113, 013515, 2013).", "r²SCAN+U can choose the wrong magnetic order, or give one to a crystal that really has none."], "caution": "Some of these results are doubtful; see the notes after them.", "values": {"formation_energy_eV_per_atom": -1.438, "energy_above_hull_meV_per_atom": 21, "band_gap_eV": 0.51, "gap_is_direct": false, "least_direct_gap_eV": 0.55, "density_g_per_cm3": 4.42, "volume_Å3_per_atom": 36.33, "magnetic_order": "ferromagnetic", "kind_of_order_is_decided_in_this_method": false, "net_moment_μB_per_formula_unit": 4.0, "band_gap_with_spin_orbit_eV": 0.73, "dimensions_of_bonding": 3, "is_polar": false, "nearest_neighbours_Å": {"Pu–Br": 2.78, "Ag–Br": 2.88, "K–Br": 3.28}, "neighbours": {"K": "6 Br at 3.28 Å [KBr₆ octahedron]", "Ag": "6 Br at 2.88 Å [AgBr₆ octahedron, angles 83 to 94°]", "Pu": "6 Br at 2.78 Å [PuBr₆ octahedron, angles 86 to 94°]", "Br": "1 Pu at 2.78 Å, 1 Ag at 2.88 Å and 1 K at 3.28 Å"}, "lowest_mixture_of_other_formulas": [{"formula": "K2PuBr6", "space_group": "P2_1/c", "share_of_atoms": 0.5, "formation_energy_eV_per_atom": -1.82, "structure_is_from": "Alexandria"}, {"formula": "Ag3Br4", "space_group": "C2/m", "share_of_atoms": 0.259, "formation_energy_eV_per_atom": -0.418, "structure_is_by_analogy": true}, {"formula": "PuBr3", "space_group": "C2/m", "share_of_atoms": 0.222, "formation_energy_eV_per_atom": -1.983, "structure_is_from": "the Materials Project"}, {"formula": "Br2", "share_of_atoms": 0.018}], "energy_above_that_mixture_meV_per_atom": 21}, "structure": {"cell": {"a": 7.247, "c": 14.38}, "sites": [["K", "2b", 0, 0, 0], ["Ag", "2c", "1/3", "2/3", 0.25], ["Pu", "2d", "2/3", "1/3", 0.25], ["Br", "12i", 0.0106, 0.3661, 0.6379]], "relaxed_in": "r²SCAN+U (U = 1 eV on Pu)", "before_relaxation": {"source": "a calculated one from the Alexandria database", "space_group": "P-31c", "cell": {"a": 7.277, "c": 14.715}, "sites": [["K", "2b", 0, 0, 0], ["Ag", "2c", "1/3", "2/3", 0.25], ["Pu", "2d", "2/3", "1/3", 0.25], ["Br", "12i", 0.013, 0.3684, 0.6392]]}}, "notes_on_the_results": {"notes": ["Another state ties with parallel spins, which are shown by convention.", "Through its 6 Br, Ag shares edges with 3 Pu. Through its 6 Br, Pu shares edges with 3 Ag. That count leaves out K.", "The magnetic order is undecided, since the lowest states are too close to rank with confidence. The spins lie 7.2 Å or more apart and hardly couple, so they would be paramagnetic at all but the lowest temperatures.", "An order of the f orbitals strains the crystal by up to 1.1% and shifts atoms by up to 0.06 Å, which is averaged out in the structure that is given.", "Occupations of the f shells' natural orbitals, out of 1 for each spin, with U = 1 eV on Pu: Pu, majority 0.99 × 4, 0.23 × 2, 0.11 and minority 0.11, 0.10, 0.09, 0.03 × 3, 0.00. These 5f orbitals are found without spin–orbit coupling, which would mix them, so the real states are combinations of them.", "The electrons with a U may settle in several states, and this is the lowest that a search found in this cell. The orbitals with a U have less symmetry than the starting structure, and the atoms were free to follow. An order of f orbitals can distort a crystal far more here than it really does.", "The band gap is indirect, from Γ to a point near k = (0.44, −0.22, 0.27). Both edges of the gap belong to the majority spin. The least direct gap within one spin lies at Γ. Here k is in the reciprocal axes of the conventional cell."]}, "run_times": {"relaxation_and_ground_state": ["The learned potential PET-OMat, first guess at the structure, which DFT may not use (18 atoms): 9 s on 4 vCPUs (AMD EPYC).", "r²SCAN+U single point, 6 runs (18 atoms, spin-polarised): from 70 s (8 k-points, light settings) to 4.1 min (32 k-points) on 4 vCPUs (Intel Xeon), summing to 16 min.", "r²SCAN+U single point, 14 runs (spin-polarised): from 21 s (18 atoms, 32 k-points, light settings) to 1.9 min (36 atoms, 16 k-points, light settings) on 16 vCPUs, summing to 15 min.", "r²SCAN+U search for the lowest filling of the orbitals, 3 runs (18 atoms, 4 k-points, spin-polarised, light settings): 72 s to 14 min each on 4 vCPUs (Intel Xeon), summing to 29 min.", "r²SCAN+U relaxation, 5 runs (18 atoms, spin-polarised): from 1.9 min (32 k-points, 2 steps) to 18 min (30 k-points, 14 steps) on 16 vCPUs, summing to 34 min.", "r²SCAN+U single point with band energies, 3 runs (18 atoms, spin-polarised): from 57 s (60 k-points, bands at 15 k-points) to 1.8 min (60 k-points, bands at 76 k-points) on 16 vCPUs (Intel Xeon), summing to 3.7 min.", "r²SCAN+U+SOC single point with band energies (18 atoms, 24 k-points, bands at 16 k-points): 28 min on 16 vCPUs (Intel Xeon).", "r²SCAN+U+SOC single point with band energies (18 atoms, 24 k-points, with a search for the band edges over many further k-points): 72 min on 32 vCPUs (Intel Xeon).", "Together these used 63 vCPU-hours."]}}